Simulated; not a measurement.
{"series": "on hydroxylated bixbyite In₂O₃(111), with 3.4 bridging OH per nm²: InMe₂(dmp) loses one Me after another, the first as it arrives from the gas", "what_changes": "the number of ligands already lost", "about": "These values are gathered from the members' own records, and the series may have further members that aren't given here. A pair of members is compared in the methods that have both. The methods disagree on it if two put it in opposite orders, each by more than any stated margin, and it's otherwise too close to tell if one is within that margin. Signs are counted likewise. A percentage is null where the mean size is within the margin. Agreement between methods doesn't show that they're right.", "quantities": [{"quantity": "the barrier from the lowest earlier minimum on the surface to the saddle, in eV", "methods_and_checks": ["Plane-wave PAW DFT on slabs in the DFT code, with no zero-point terms. A learned potential proposed the structures, r²SCAN+rVV10 converged them, and any other method is a single point on those. This sort of step missed our check against measurements. Against 4 measured apparent activation energies, of silanes with silica's OH and of water with Al–CH₃, with zero-point terms added, r²SCAN+rVV10 was off by 0.27 eV on average (31% of their mean size), and too low in 2. On the same structures the error was 0.26 eV (30%) in HSE06-D3(BJ), 0.28 eV (33%) in rev-vdW-DF2, 0.48 eV (56%) in RPBE. Of 5 differences over 0.3 eV between those cases, r²SCAN+rVV10 had the right sign in 3, and was off by 0.45 eV (55%) on average. One reference was measured in supercritical CO₂, and one is our slope through two measured rates. No barrier of a metal precursor, or on a nitride, was checked. As a rough test of energies, one molecule's ligand exchanges in r²SCAN+rVV10 released this share of a whole cycle's measured heat, which includes the film's condensation: 72% for Al₂O₃. RPBE has no dispersion term, so can put a state that dispersion binds, as it does a large adsorbed molecule, far too high. The methods' agreement is therefore also counted without it."], "members": [{"member": "0", "note": "Its own record lists a doubt. Its path starts with a bond already parted, so its barrier may be only a later part's.", "r²SCAN+rVV10": 0.75, "HSE06-D3(BJ)": 0.87, "rev-vdW-DF2": 0.64, "RPBE": 0.64}, {"member": "1", "note": "Its own record lists a doubt. Its step draws two distant sites together, and its energies may be far lower at a closer pair.", "r²SCAN+rVV10": 1.72, "HSE06-D3(BJ)": 1.95, "rev-vdW-DF2": 1.51, "RPBE": 1.52, "ωB97M-V": 1.94}], "agreement": {"margin": 0.03, "all methods but RPBE": {"on_each_member's_sign": {"agree": 2, "disagree": 0}, "on_each_pair's_order": {"agree": 1, "disagree": 0}}, "all methods": {"on_each_member's_sign": {"agree": 2, "disagree": 0}, "on_each_pair's_order": {"agree": 1, "disagree": 0}}, "HSE06-D3(BJ) against r²SCAN+rVV10": {"on_each_member's_sign": {"agree": 2, "disagree": 0}, "on_each_pair's_order": {"agree": 1, "disagree": 0}, "mean_difference": 0.175, "mean_absolute_difference_as_percent_of_the_mean_size": 14.2, "mean_absolute_difference_in_changes_between_members_as_percent_of_their_mean_size": 11.3}, "rev-vdW-DF2 against r²SCAN+rVV10": {"on_each_member's_sign": {"agree": 2, "disagree": 0}, "on_each_pair's_order": {"agree": 1, "disagree": 0}, "mean_difference": -0.16, "mean_absolute_difference_as_percent_of_the_mean_size": 13.0, "mean_absolute_difference_in_changes_between_members_as_percent_of_their_mean_size": 10.3}, "RPBE against r²SCAN+rVV10": {"on_each_member's_sign": {"agree": 2, "disagree": 0}, "on_each_pair's_order": {"agree": 1, "disagree": 0}, "mean_difference": -0.155, "mean_absolute_difference_as_percent_of_the_mean_size": 12.6, "mean_absolute_difference_in_changes_between_members_as_percent_of_their_mean_size": 9.3}}}, {"quantity": "the largest rise on the whole way from the reactants to the products, any desorption included, in eV", "methods_and_checks": ["Plane-wave PAW DFT on slabs in the DFT code, with no zero-point terms. A learned potential proposed the structures, r²SCAN+rVV10 converged them, and any other method is a single point on those. This sort of step missed our check against measurements. Against 4 measured apparent activation energies, of silanes with silica's OH and of water with Al–CH₃, with zero-point terms added, r²SCAN+rVV10 was off by 0.27 eV on average (31% of their mean size), and too low in 2. On the same structures the error was 0.26 eV (30%) in HSE06-D3(BJ), 0.28 eV (33%) in rev-vdW-DF2, 0.48 eV (56%) in RPBE. Of 5 differences over 0.3 eV between those cases, r²SCAN+rVV10 had the right sign in 3, and was off by 0.45 eV (55%) on average. One reference was measured in supercritical CO₂, and one is our slope through two measured rates. No barrier of a metal precursor, or on a nitride, was checked. As a rough test of energies, one molecule's ligand exchanges in r²SCAN+rVV10 released this share of a whole cycle's measured heat, which includes the film's condensation: 72% for Al₂O₃. RPBE has no dispersion term, so can put a state that dispersion binds, as it does a large adsorbed molecule, far too high. The methods' agreement is therefore also counted without it."], "members": [{"member": "0", "note": "Its own record lists a doubt. Its path starts with a bond already parted, so its barrier may be only a later part's.", "r²SCAN+rVV10": 0.75, "HSE06-D3(BJ)": 0.87, "rev-vdW-DF2": 0.64, "RPBE": 0.84}, {"member": "1", "note": "Its own record lists a doubt. Its step draws two distant sites together, and its energies may be far lower at a closer pair.", "r²SCAN+rVV10": 1.72, "HSE06-D3(BJ)": 1.95, "rev-vdW-DF2": 1.51, "RPBE": 1.52, "ωB97M-V": 1.94}], "agreement": {"margin": 0.03, "all methods but RPBE": {"on_each_member's_sign": {"agree": 2, "disagree": 0}, "on_each_pair's_order": {"agree": 1, "disagree": 0}}, "all methods": {"on_each_member's_sign": {"agree": 2, "disagree": 0}, "on_each_pair's_order": {"agree": 1, "disagree": 0}}, "HSE06-D3(BJ) against r²SCAN+rVV10": {"on_each_member's_sign": {"agree": 2, "disagree": 0}, "on_each_pair's_order": {"agree": 1, "disagree": 0}, "mean_difference": 0.175, "mean_absolute_difference_as_percent_of_the_mean_size": 14.2, "mean_absolute_difference_in_changes_between_members_as_percent_of_their_mean_size": 11.3}, "rev-vdW-DF2 against r²SCAN+rVV10": {"on_each_member's_sign": {"agree": 2, "disagree": 0}, "on_each_pair's_order": {"agree": 1, "disagree": 0}, "mean_difference": -0.16, "mean_absolute_difference_as_percent_of_the_mean_size": 13.0, "mean_absolute_difference_in_changes_between_members_as_percent_of_their_mean_size": 10.3}, "RPBE against r²SCAN+rVV10": {"on_each_member's_sign": {"agree": 2, "disagree": 0}, "on_each_pair's_order": {"agree": 1, "disagree": 0}, "mean_difference": -0.055, "mean_absolute_difference_as_percent_of_the_mean_size": 11.7, "mean_absolute_difference_in_changes_between_members_as_percent_of_their_mean_size": 29.9}}}, {"quantity": "the reaction energy, in eV", "methods_and_checks": ["Plane-wave PAW DFT on slabs in the DFT code, with no zero-point terms. A learned potential proposed the structures, r²SCAN+rVV10 converged them, and any other method is a single point on those. This sort of step missed our check against measurements. Against 4 measured apparent activation energies, of silanes with silica's OH and of water with Al–CH₃, with zero-point terms added, r²SCAN+rVV10 was off by 0.27 eV on average (31% of their mean size), and too low in 2. On the same structures the error was 0.26 eV (30%) in HSE06-D3(BJ), 0.28 eV (33%) in rev-vdW-DF2, 0.48 eV (56%) in RPBE. Of 5 differences over 0.3 eV between those cases, r²SCAN+rVV10 had the right sign in 3, and was off by 0.45 eV (55%) on average. One reference was measured in supercritical CO₂, and one is our slope through two measured rates. No barrier of a metal precursor, or on a nitride, was checked. As a rough test of energies, one molecule's ligand exchanges in r²SCAN+rVV10 released this share of a whole cycle's measured heat, which includes the film's condensation: 72% for Al₂O₃. RPBE has no dispersion term, so can put a state that dispersion binds, as it does a large adsorbed molecule, far too high. The methods' agreement is therefore also counted without it."], "members": [{"member": "0", "note": "Its own record lists a doubt. In RPBE another of its products lies lower. Its path starts with a bond already parted, so its barrier may be only a later part's.", "r²SCAN+rVV10": -2.21, "HSE06-D3(BJ)": -2.23, "rev-vdW-DF2": -1.82, "RPBE": -0.32}, {"member": "1", "note": "Its own record lists a doubt. Its step draws two distant sites together, and its energies may be far lower at a closer pair.", "r²SCAN+rVV10": 0.49, "HSE06-D3(BJ)": 0.67, "rev-vdW-DF2": 0.21, "RPBE": -0.73, "ωB97M-V": 0.67}], "agreement": {"margin": 0.03, "all methods but RPBE": {"on_each_member's_sign": {"agree": 2, "disagree": 0}, "on_each_pair's_order": {"agree": 1, "disagree": 0}}, "all methods": {"on_each_member's_sign": {"agree": 1, "disagree": 1}, "on_each_pair's_order": {"agree": 0, "disagree": 1}}, "HSE06-D3(BJ) against r²SCAN+rVV10": {"on_each_member's_sign": {"agree": 2, "disagree": 0}, "on_each_pair's_order": {"agree": 1, "disagree": 0}, "mean_difference": 0.08, "mean_absolute_difference_as_percent_of_the_mean_size": 7.4, "mean_absolute_difference_in_changes_between_members_as_percent_of_their_mean_size": 7.4}, "rev-vdW-DF2 against r²SCAN+rVV10": {"on_each_member's_sign": {"agree": 2, "disagree": 0}, "on_each_pair's_order": {"agree": 1, "disagree": 0}, "mean_difference": 0.055, "mean_absolute_difference_as_percent_of_the_mean_size": 24.8, "mean_absolute_difference_in_changes_between_members_as_percent_of_their_mean_size": 24.8}, "RPBE against r²SCAN+rVV10": {"on_each_member's_sign": {"agree": 1, "disagree": 1}, "on_each_pair's_order": {"agree": 0, "disagree": 1}, "mean_difference": 0.335, "mean_absolute_difference_as_percent_of_the_mean_size": 115.2, "mean_absolute_difference_in_changes_between_members_as_percent_of_their_mean_size": 115.2}}}]}